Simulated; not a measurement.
{"property": "segregation of a dopant, solute or vacancy to a planar fault", "host": "Ag", "host_structure": "fcc", "fault": "intrinsic stacking fault on (1 1 1)", "guest": "Pd on a site of Ag", "series": ["Guests on sites of Ag at the intrinsic stacking fault on (1 1 1) in fcc Ag"], "definition": "A segregation energy is that of the cell with the guest at a site, less that with it at the reference, 13.1 Å from the fault's middle. A negative one means that the fault binds the guest.", "method": "r²SCAN in VASP 6.6.1, with plane waves and PAW, in a fixed periodic cell of 132 sites, in which the faults lie 26 Å apart and the guest 10.1 Å from its images. The learned potential PET-MAD, which knows no charge, relaxed 15 starts, with the guest or its neighbours pushed off each site. r²SCAN relaxed every atom, from each ideal site, with no shake to break a start's symmetry. It took the PAW files Ag and Pd, and our own optimiser moved the atoms. Any Bader charges are critic2's, on VASP's grid, and any moments are within the PAW spheres. The plane waves had a cutoff of 350 eV, with Gaussian smearing of 0.2 eV, and energies are taken to zero width. It was relaxed on 4×4×1 k-points, and its energy is on 6×6×2. Each final structure was run with and without spin, on the coarser mesh, and the lower state kept. PBEsol and RPBE repeated the main sites as single points on r²SCAN's structures, at 350 and 350 eV. The structures were scaled by 0.987 for PBEsol and 1.026 for RPBE, which brings the pure host to that functional's own volume. There is no spin–orbit coupling, and no vibration or temperature. Neighbours are listed out to 3.54 Å, or to 1.22 times the nearest one's distance if that is more. The clean fault's and the perfect crystal's values are from smaller cells, with their own meshes and cutoffs.", "known_errors": "No segregation energy has been checked directly. The changes that they imply in an intrinsic fault's energy missed their check against four measured alloys of Cu and Ag, with 5 to 10% of solute: all fell, as measured, but the median error was 75% (8 mJ/m²), and the three of Cu fell too far. Wider or longer cells, or denser k-meshes, moved the energies of ten substitutional solutes in nonmagnetic elemental metals by 0.005 eV (5%) on average, and at most by 0.02. Larger cells weren't tried in compounds. A search with three times the starts and no symmetry changed one of 13 cases drawn at random, none of them an interstitial, by over 0.01 eV. That was Ni in TiN, by 0.06, which can leave its site in several directions. A metal's expansion is an estimate, corrected by the finer mesh's stress and a guessed stiffness, and can differ by 0.05 Å from its relaxed structure's. Any checks and tests that are quoted were made in another program, our DFT code, on like cells. On six nonmagnetic solutes in metals, the two programs' segregation energies differed on average by 0.005 eV (6%) in r²SCAN, and 0.006 (9%) in PBEsol and RPBE.", "segregation_energy_on_the_site_nearest_the_fault's_middle_eV": {"r2SCAN": 0.02, "PBEsol": 0.029, "RPBE": 0.016}, "agreement": "The methods agree on the sign. They span 0.013, or 60% of their mean size.", "lowest_site_near_the_fault": {"height_ang": -5.94, "segregation_energy_eV": {"r2SCAN": -0.001, "PBEsol": 0.0, "RPBE": 0.0}}, "sites": [{"height_ang": -1.19, "segregation_energy_eV": {"r2SCAN": 0.02, "PBEsol": 0.029, "RPBE": 0.016}, "r2SCAN": {"without_the_guest": {"stacking": "hexagonal", "neighbours_ang": "9 Ag at 2.905, 3 Ag at 2.912"}, "neighbours_ang": "9 Ag at 2.884, 3 Ag at 2.891", "move_off_the_site_ang": 0.0, "bader_charge_e": -0.2, "segregation_on_the_coarser_mesh_eV": 0.023}}, {"height_ang": -3.57, "segregation_energy_eV": {"r2SCAN": 0.006, "PBEsol": 0.01, "RPBE": 0.006}, "r2SCAN": {"without_the_guest": {"stacking": "cubic", "neighbours_ang": "12 Ag at 2.905"}, "neighbours_ang": "3 Ag at 2.879, 9 Ag at 2.885", "move_off_the_site_ang": 0.0, "bader_charge_e": -0.2, "segregation_on_the_coarser_mesh_eV": 0.01}}, {"height_ang": -5.94, "segregation_energy_eV": {"r2SCAN": -0.001, "PBEsol": 0.0, "RPBE": 0.0}, "r2SCAN": {"without_the_guest": {"stacking": "cubic", "neighbours_ang": "12 Ag at 2.904"}, "neighbours_ang": "12 Ag at 2.882", "move_off_the_site_ang": 0.0, "bader_charge_e": -0.2, "segregation_on_the_coarser_mesh_eV": 0.002}}, {"height_ang": -10.68, "segregation_energy_eV": {"r2SCAN": 0.0}, "r2SCAN": {"without_the_guest": {"stacking": "cubic", "neighbours_ang": "12 Ag at 2.904"}, "neighbours_ang": "12 Ag at 2.884", "move_off_the_site_ang": 0.0, "bader_charge_e": -0.2, "segregation_on_the_coarser_mesh_eV": 0.001}}, {"height_ang": -13.05, "role": "the reference", "stands_at_eV": 0.0, "r2SCAN": {"without_the_guest": {"stacking": "cubic", "neighbours_ang": "12 Ag at 2.904"}, "neighbours_ang": "12 Ag at 2.882", "move_off_the_site_ang": 0.0, "bader_charge_e": -0.2}}], "change_in_the_fault's_energy_for_each_percent_of_those_sites_mJ_per_m2": {"about": "It's an estimate for dilute guests spread at random, with no segregation. One part sums the energies on the 6 atomic planes of Ag nearest the fault, and is uncertain by about 0.7, from the reference alone. The other is from the clean fault's energies in our DFT code under biaxial strains of ±2%, as each per cent changes the lattice by −0.053%, taken as alike along all axes.", "r2SCAN": 1.0, "its_parts": {"from_the_sites": 1.1, "from_the_lattice": -0.1}}, "relaxation_volume_at_the_reference_from_the_cell's_pressure_r2SCAN_ang3": -2.8, "clean_fault_r2SCAN": {"energy_mJ_per_m2": 19.3, "expansion_along_the_normal_ang": 0.02, "volume_for_each_site_ang3": 17.33}, "perfect_crystal_r2SCAN": {"space_group": "Fm-3m (225)", "unstrained_cell_to_which_the_indices_refer": {"a_ang": 4.106, "b_ang": 4.106, "c_ang": 4.106, "alpha": 90.0, "beta": 90.0, "gamma": 90.0}, "bulk_modulus_at_fixed_shape_and_sites_GPa": 103}, "structures_r2SCAN": {"about": "The atoms are those nearest the guest, in Å from it, with z along the fault's normal.", "cell_ang": [[8.711, -5.029, 0.0], [0.0, 10.058, 0.0], [0.0, 0.0, 26.105]], "at_a_height_of_-1.19_ang": ["Pd 0.000 0.000 0.000", "Ag 1.441 0.832 -2.354", "Ag 0.000 -1.664 -2.354", "Ag -1.441 0.832 -2.354", "Ag 1.441 2.498 0.004", "Ag 2.884 -0.001 0.004", "Ag -1.443 -2.497 0.004", "Ag 1.443 -2.497 0.004", "Ag -2.884 -0.001 0.004", "Ag -1.441 2.498 0.004", "Ag 1.440 0.831 2.365", "Ag 0.000 -1.663 2.365", "Ag -1.440 0.831 2.365", "Ag -2.906 -1.678 -2.369", "Ag 2.906 -1.678 -2.369", "Ag 0.000 3.355 -2.369", "Ag -2.906 -1.678 2.380", "Ag 2.906 -1.678 2.380", "Ag 0.000 3.356 2.380", "Ag 0.000 0.000 4.751", "Ag -1.452 -0.838 -4.736", "Ag 0.000 1.677 -4.736", "Ag 2.900 3.351 -2.367", "Ag 1.452 -0.838 -4.736", "Ag 4.352 0.836 -2.367", "Ag -1.452 -4.187 -2.367", "Ag 1.452 -4.187 -2.367", "Ag -4.352 0.836 -2.367", "Ag -2.900 3.351 -2.367", "Ag -4.354 -2.514 0.003"], "at_the_reference": ["Pd 0.000 0.000 0.000", "Ag 1.441 0.832 -2.350", "Ag -1.441 -0.832 2.350", "Ag 1.441 -0.832 2.350", "Ag 0.000 -1.664 -2.350", "Ag 0.000 1.664 2.350", "Ag -1.441 0.832 -2.350", "Ag 1.442 2.498 0.000", "Ag 2.884 0.000 0.000", "Ag -1.442 -2.498 0.000", "Ag 1.442 -2.498 0.000", "Ag -2.884 0.000 0.000", "Ag -1.442 2.498 0.000", "Ag 2.907 1.678 2.368", "Ag -2.907 -1.678 -2.368", "Ag 0.000 -3.356 2.368", "Ag 2.907 -1.678 -2.368", "Ag -2.907 1.678 2.368", "Ag 0.000 3.356 -2.368", "Ag 1.452 0.838 4.733", "Ag -1.452 -0.838 -4.733", "Ag 0.000 -1.677 4.733", "Ag 1.452 -0.838 -4.733", "Ag -1.452 0.838 4.733", "Ag 0.000 1.677 -4.733", "Ag -4.352 -0.835 2.366", "Ag 2.899 3.351 -2.366", "Ag -2.899 -3.351 2.366", "Ag 4.352 0.835 -2.366", "Ag -1.453 -4.186 -2.366"]}, "run_times": ["r²SCAN relaxation of the perfect crystal, in VASP (1 atoms): 360 s on 16 vCPUs (AMD EPYC).", "r²SCAN relaxation of a fault, with single points of it and of the perfect crystal, in VASP (11 atoms): 1,872 s on 32 vCPUs (AMD EPYC).", "a search of a guest's sites and forms on the learned potential PET-MAD (132 atoms): 59 s on 16 vCPUs (AMD EPYC).", "r²SCAN runs of the wide cell without a guest, in VASP, 2 runs (132 atoms): 4,099 to 11,358 s each on 32 vCPUs (AMD EPYC, Intel Xeon).", "r²SCAN relaxation and single point of a guest at one site, in VASP, 5 runs (132 atoms): 3,791 to 7,808 s each on 32 vCPUs (AMD EPYC, Intel Xeon).", "PBEsol search for the perfect crystal's volume, in VASP (1 atoms): 79 s on 16 vCPUs (AMD EPYC).", "PBEsol single points on r²SCAN's structures, in VASP, 4 runs (132 atoms): 2,472 to 3,347 s each on 32 vCPUs (AMD EPYC, Intel Xeon).", "RPBE search for the perfect crystal's volume, in VASP (1 atoms): 108 s on 16 vCPUs (AMD EPYC).", "RPBE single points on r²SCAN's structures, in VASP, 4 runs (132 atoms): 2,868 to 4,294 s each on 32 vCPUs (AMD EPYC, Intel Xeon)."]}